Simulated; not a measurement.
{"formula": "PdPtAuIn", "space_group": "F-43m", "property": "optical response and colour of a metal", "method": {"name": "r²SCAN", "program": "dft", "known_error": "In our tests on 21 metals, its reflectance near 633 nm missed the measured one by 4 percentage points in the median, but by 19 to 28 in copper, TiN and AuAl₂, and in an earlier test by 38 in VN."}, "notes": ["The spectrum is that of independent particles, without local fields or spin–orbit coupling. The free electrons' damping isn't calculated, but taken as 0.1 eV. The transitions between bands are smeared by 0.1 eV, and their lifetimes, which would smooth peaks and dips, are left out.", "A reflectance is a flat surface's at normal incidence, and the colour is that of its mirror reflection in daylight. They and ε are means over polarisations. The film is free-standing and has that mean ε, and the sunlight is AM1.5G. The sphere is far smaller than the wavelength, and a value for a range is a mean over photon energy.", "r²SCAN puts the filled d bands of Au too high, so any transitions from them begin too low, in a true metal by some tenths of an eV.", "The lowest plasmon is taken as the first energy at which ε₁ rises through zero with an ε₂ under 2, or under 5 if that zero is sharp."], "caution": "The crystal's structure or ground state is in some doubt; see the notes after the results.", "structure": {"cell": {"a": 6.457}, "sites": [["Pd", "4a", 0, 0, 0], ["Pt", "4b", 0.5, 0.5, 0.5], ["Au", "4c", 0.25, 0.25, 0.25], ["In", "4d", 0.75, 0.75, 0.75]], "relaxed_in": "r²SCAN", "starting_structure": "a calculated one from the Alexandria database"}, "values": {"unscreened_plasma_energy_of_free_electrons_eV": 7.16, "lowest_plasmon_eV": null, "interband_onset_eV": null, "reflectance_percent": {"450 nm": 47, "550 nm": 54, "633 nm": 61, "650 nm": 61}, "permittivity_at_633_nm": {"ε1": -7.1, "ε2": 11}, "interband_ε2": {"0.5 eV": 75, "0.75 eV": 17, "1 eV": 7.1, "1.25 eV": 7.1, "1.5 eV": 10, "2 eV": 10, "3 eV": 7.8, "5 eV": 5.8}, "plasmonic_quality_−ε1/ε2_at_633_nm": 0.64, "colour_CIELAB": {"L*": 79, "a*": 2, "b*": 8, "C*": 8}, "sunlight_absorbed_by_an_opaque_piece_percent": 31, "daylight_through_a_10_nm_film_percent": 38, "absorption_of_a_small_sphere_in_water_um2_per_um3": {"400 to 700 nm": 27, "700 to 1350 nm": 5.3}, "mean_interband_ε2_from_800_to_2500_nm": 17}, "ground_state": {"method": "r²SCAN", "program": "dft", "energy_above_hull_meV_per_atom": 51, "magnetic_order": "none"}, "notes_on_the_results": {"notes": ["The mean ε₁ first rises through zero at 3.59 eV, but with an ε₂ of 6.3 that is too damped to count as a plasmon. The mean ε has no plasmon up to 24 eV.", "Up to 8 eV, the mean ε₂ of the transitions between bands has local peaks of 87 at 0.4 eV, 11 at 1.8 eV and 8.4 at 6.6 eV. It is already over 1 at 0.3 eV, the lowest energy that is looked at, so no onset is given.", "The absorption of a small sphere of it in water has no strong, clear peak between 0.5 and 5 eV. The sphere's plasmon needs ε₁ near −3.5 and a small ε₂.", "The remaining notes are on the crystal's structure and ground state.", "The crystal lies 51 meV per atom above another structure of this formula, one from Alexandria in space group Pmmm."]}, "run_times": {"this_property": ["r²SCAN single point with independent-particle optics (4 atoms, 1,024 k-points, 67 bands, k·p interpolation between the k-points): 27 s on 4 vCPUs (AMD EPYC)."]}}